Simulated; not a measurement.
{"material": "4 layers of MoSi₂N₄, stacked as AbBcBbA CaAbAaC AbBcBbA BcCaCcB", "series": ["4 layers of MoSi₂N₄: the stacking changes"], "method": "Plane-wave PAW DFT in VASP, with static nuclei and a dipole correction, for a free-standing stack. It's relaxed in r²SCAN+rVV10 at 550 eV and 15×15 k-points, and again in each of rev-vdW-DF2, optB86b-vdW and LDA, on that method's own lattice. The lattice is the lone layer's. HSE06-D3(BJ) gives single points on the r²SCAN+rVV10 structures, at 450 eV and 6×6 k-points. Levels are generalised Kohn–Sham ones, on the mesh and the lines of symmetry, or for HSE06 on its mesh and at the main method's edges and valleys. Spin–orbit coupling is left out unless it's named, and starts with spin were tried in r²SCAN+rVV10. Each layer's type of structure is assumed, and it may never have been made in that form. The stacking is chosen, and keeps its threefold symmetry. It needn't be the lowest. The FFT grids are set by hand, so that compared runs share them, and VASP warns wherever one is under its accurate size.", "definitions": "A stacking's letters are its planes' sites from the bottom, with capitals for the anions and a space between layers. Two layers are parallel if the sites run the same way from the first plane of each to its second. The binding energy is against the layers alone on the same lattice, per area of one interface, and a spacing is between the facing planes of atoms. The potential's step is the electrostatic potential in the vacuum above less that below, and so is positive where the dipole points up. An electron's vacuum level is that much higher below than above. The polarisation is the dipole per area, which is ε₀ times the step. The moved electrons are those that cross the middle of a gap as the layers are put together.", "known_errors": ["Against measurements, r²SCAN+rVV10's mean absolute error, as a share of their mean, is 16% for the steps of BN's and four dichalcogenides' parallel stacks of 2 to 6 layers (chiefly Wang et al., arXiv:2108.07659, and Cao et al., arXiv:2407.20303; 14 values, mostly too low; 18% in changes between like cases, with 13 of 16 the right way; mark met); 0.3% for hexagonal layers' lattice constants, against their bulk crystals' (11 values, mostly too high; 2.2% in changes between like cases, with 53 of 53 the right way; mark met); 1.6% for the distances between layers' middles, against their bulk crystals' (13 values, mostly too high; 3.4% in changes between like cases, with 67 of 67 the right way; mark met). The marks are our own, and were set beforehand.", "r²SCAN+rVV10's steps are 10% off measured ones in bilayers and 20% in thicker stacks, for BN and dichalcogenides. It puts MoS₂'s above those of WS₂, MoSe₂ and WSe₂, where the one study of all four puts it lowest.", "The LDA has no long-range dispersion. Its binding energies in an early sample of bilayers differ from r²SCAN+rVV10's by 34% (144 cases, mostly below, and 50% at worst).", "Band edges and gaps weren't checked against measurements. These methods' gaps, HSE06's included, are usually under a free layer's quasiparticle gap."], "layers": [{"layer": "MoSi₂N₄", "structure": "of MoSi₂N₄'s type", "r²SCAN+rVV10": {"own_lattice_constant_A": 2.891, "strain_percent": 0.0, "size_of_its_own_step_V": 0.0}}], "each_layer_against_the_one_below": ["parallel", "parallel", "parallel"], "lattice_constant_A": {"r²SCAN+rVV10": 2.891, "rev-vdW-DF2": 2.903, "optB86b-vdW": 2.903, "LDA": 2.878}, "binding_energy_meV_per_A2": {"r²SCAN+rVV10": 26.8, "LDA": 9.08}, "spacings_from_the_bottom_A": {"r²SCAN+rVV10": [2.991, 2.988, 2.991], "rev-vdW-DF2": [2.992, 2.99, 2.993], "optB86b-vdW": [2.985, 2.984, 2.986], "LDA": [2.997, 2.995, 2.998]}, "potential's_step_mV": {"r²SCAN+rVV10": 132.1, "rev-vdW-DF2": 137.2, "optB86b-vdW": 138.3, "LDA": 136.5, "HSE06-D3(BJ)": 127.9}, "methods_agree_on_its_sign": "yes", "polarisation_pC_per_m": {"r²SCAN+rVV10": 1.17, "rev-vdW-DF2": 1.215, "optB86b-vdW": 1.225, "LDA": 1.209, "HSE06-D3(BJ)": 1.132}, "rise_of_the_mean_potential_at_the_atoms_from_each_layer_to_the_next_mV": {"r²SCAN+rVV10": [-122.9, 128.8, 126.1], "rev-vdW-DF2": [-129.6, 134.0, 132.8], "rev-vdW-DF2 with spin–orbit coupling": [-129.6, 134.0, 132.7], "optB86b-vdW": [-131.0, 135.2, 134.2], "LDA": [-128.0, 133.2, 131.4], "HSE06": [-119.0, 124.9, 122.1]}, "electrons_moved_up_across_each_gap_1e12_per_cm2": {"r²SCAN+rVV10": [2.65, -2.67, -2.65]}, "gap_eV": {"r²SCAN+rVV10": 1.612, "rev-vdW-DF2": 1.439, "rev-vdW-DF2 with spin–orbit coupling": 1.436, "optB86b-vdW": 1.439, "LDA": 1.438, "HSE06": 2.096}, "valence_and_conduction_edges_against_the_vacuum_above_eV": {"r²SCAN+rVV10": [-5.172, -3.56], "rev-vdW-DF2": [-5.271, -3.831], "rev-vdW-DF2 with spin–orbit coupling": [-5.272, -3.836], "optB86b-vdW": [-5.23, -3.79], "LDA": [-5.251, -3.813], "HSE06": [-5.588, -3.492]}, "their_places": {"r²SCAN+rVV10": ["Γ, with 6%, 86%, 7% and 0% on the layers from the bottom", "K, with 0%, 0%, 0% and 100% on the layers from the bottom"], "rev-vdW-DF2 with spin–orbit coupling": ["Γ, with 6%, 87%, 7% and 0% on the layers from the bottom", "K, with 0%, 0%, 0% and 100% on the layers from the bottom"], "HSE06": ["Γ, with 6%, 87%, 7% and 0% on the layers from the bottom", "K, with 0%, 0%, 0% and 100% on the layers from the bottom"]}, "r²SCAN+rVV10_structure": {"cell_A": [[2.5036, -1.4454, 0.0], [2.5036, 1.4454, 0.0], [0.0, 0.0, 52.0]], "fractional_positions": {"N": "0.0000 0.0000 0.1465; 0.3333 0.3333 0.1894; 0.3333 0.3333 0.2374; 0.0000 0.0000 0.2802; 0.6667 0.6667 0.3377; 0.0000 0.0000 0.3805; 0.0000 0.0000 0.4284; 0.6667 0.6667 0.4713; 0.0000 0.0000 0.5287; 0.3333 0.3333 0.5715; 0.3333 0.3333 0.6195; 0.0000 0.0000 0.6623; 0.3333 0.3333 0.7198; 0.6667 0.6667 0.7627; 0.6667 0.6667 0.8106; 0.3333 0.3333 0.8535", "Si": "0.3333 0.3333 0.1561; 0.3333 0.3333 0.2707; 0.0000 0.0000 0.3472; 0.0000 0.0000 0.4618; 0.3333 0.3333 0.5382; 0.3333 0.3333 0.6528; 0.6667 0.6667 0.7293; 0.6667 0.6667 0.8439", "Mo": "0.6667 0.6667 0.2134; 0.3333 0.3333 0.4045; 0.6667 0.6667 0.5955; 0.0000 0.0000 0.7866"}}, "run_times": ["r²SCAN+rVV10 relaxation in VASP, 3 runs (7 atoms): 217 to 278 s each on 16 vCPUs (AMD EPYC).", "r²SCAN+rVV10 relaxation in VASP, 2 runs (28 atoms): 508 to 1,920 s each on 32 vCPUs (AMD EPYC).", "r²SCAN+rVV10 single point and bands in VASP (28 atoms): 1,424 s on 32 vCPUs (AMD EPYC).", "rev-vdW-DF2 relaxation in VASP (7 atoms): 238 s on 8 vCPUs (AMD EPYC).", "rev-vdW-DF2 relaxation in VASP (28 atoms): 884 s on 32 vCPUs (AMD EPYC).", "rev-vdW-DF2 relaxation in VASP (7 atoms): 650 s on 16 vCPUs (AMD EPYC).", "rev-vdW-DF2 single point and bands in VASP (28 atoms): 517 s on 32 vCPUs (AMD EPYC).", "rev-vdW-DF2 single point and bands with spin–orbit coupling in VASP (28 atoms): 3,971 s on 32 vCPUs (AMD EPYC).", "optB86b-vdW relaxation in VASP (7 atoms): 247 s on 8 vCPUs (AMD EPYC).", "optB86b-vdW relaxation in VASP (28 atoms): 1,699 s on 32 vCPUs (AMD EPYC).", "optB86b-vdW relaxation in VASP (7 atoms): 90 s on 16 vCPUs (AMD EPYC).", "optB86b-vdW single point and bands in VASP (28 atoms): 1,154 s on 32 vCPUs (AMD EPYC).", "LDA relaxation in VASP (7 atoms): 139 s on 8 vCPUs (AMD EPYC).", "LDA relaxation in VASP (28 atoms): 1,158 s on 32 vCPUs (AMD EPYC).", "LDA relaxation in VASP (7 atoms): 63 s on 16 vCPUs (AMD EPYC).", "LDA single point and bands in VASP (28 atoms): 339 s on 32 vCPUs (AMD EPYC).", "r²SCAN+rVV10 single points with spin in VASP (28 atoms): 2,476 s on 32 vCPUs (Intel Xeon).", "r²SCAN+rVV10 single points of the layers, together and alone, in VASP (28 atoms): 858 s on 32 vCPUs (AMD EPYC).", "HSE06-D3(BJ) single point in VASP (28 atoms): 2,558 s on 32 vCPUs (AMD EPYC)."]}